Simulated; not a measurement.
{"formula": "Ag3PO4", "space_group": "C2/c", "property": "dielectric response", "method": {"name": "r²SCAN perturbation theory, at 0 K", "program": "dft", "known_error": "In our tests against measurements, in r²SCAN, electronic permittivities under 5, in transition metals' compounds, were typically 10% off (4 crystals), and static ones under 20 were 4% off (85, mostly measured at room temperature)."}, "notes": ["In our tests on crystals that have gaps under 1.5 eV and no Pb or Bi, the electronic permittivity was up to 40% off.", "The indices and the reflectance, at normal incidence, hold well below the gap and above the vibrations, and the polarisability is by Clausius and Mossotti's relation. A single permittivity is a mean over directions, and the single index and the reflectance follow from the mean electronic permittivity. The principal indices are listed lowest first, and the birefringence is their spread.", "Tensors have x along a and y in the plane of a and b, and a Born tensor is that of the atom at its site's listed position, with a row for each direction of the field. An element's sites are numbered in the structure's order.", "The listed frequencies are harmonic, at Γ and transverse, with each degenerate set given once. Stability away from Γ wasn't calculated.", "The remaining notes are on the crystal's structure and ground state.", "r²SCAN puts Cu's and Ag's filled d levels too high, so such a compound's gap is typically 0.8 to 1.5 eV too narrow, and can close."], "caution": "Some of these results are doubtful; see the notes after them.", "values": {"static_permittivity": 9.35, "electronic_permittivity": 4.32, "ionic_permittivity": 5.03, "refractive_index": 2.08, "principal_refractive_indices": [2.067, 2.071, 2.095], "birefringence": 0.028, "reflectance_below_the_gap": 0.123, "electronic_polarisability_Å3_per_formula_unit": 13.9, "static_permittivity_tensor": [[10.5, 0, 0.37], [0, 9.08, 0], [0.37, 0, 8.46]], "electronic_permittivity_tensor": [[4.37, 0, -0.05], [0, 4.29, 0], [-0.05, 0, 4.3]], "born_charges_e": [{"site": "Ag1", "mean": 1.41, "tensor": [[1.18, -0.25, -0.23], [-0.32, 1.61, -0.14], [-0.24, -0.08, 1.45]]}, {"site": "Ag2", "mean": 1.28, "tensor": [[1.19, -0.23, 0.13], [-0.11, 1.23, -0.34], [0.13, -0.24, 1.41]]}, {"site": "P", "mean": 3.32, "tensor": [[3.44, 0, -0.1], [0, 2.92, 0], [0.58, 0, 3.6]]}, {"site": "O1", "mean": -1.81, "tensor": [[-1.4, 0.02, -0.19], [0.1, -1.87, 0.36], [-0.27, 0.75, -2.16]]}, {"site": "O2", "mean": -1.83, "tensor": [[-2.1, 0.46, 0.23], [0.5, -1.62, -0.11], [-0.03, 0.2, -1.78]]}], "infrared_active_frequencies_cm-1": [40, 49, 57, 70, 72, 73, 92, 103, 115, 154, 194, 205, 241, 255, 277, 427, 439, 524, 543, 557, 914, 952, 959, 969], "permittivity_that_each_adds": [0.23, 0.85, 0.13, 0.41, 0.1, 0.01, 0.01, 0.24, 0.08, 1.0, 0.22, 0.53, 0.11, 0.08, 0.28, 0.0, 0.0, 0.1, 0.1, 0.13, 0.0, 0.14, 0.12, 0.17], "other_optical_frequencies_cm-1": [55, 59, 79, 85, 100, 101, 127, 157, 198, 219, 265, 288, 430, 467, 525, 538, 578, 915, 956, 960, 1014], "highest_polar_longitudinal_frequency_cm-1": 1028}, "measured": ["Measured on Ag3PO4 (cubic H2_1, P-43n): refractive index 1.975 (at 589 nm).", "Measured on Ag3PO4 (cubic, H2_1 type): refractive index 1.975 (at 589 nm)."], "structure": {"cell": {"a": 9.996, "b": 4.942, "c": 9.988, "beta": 116.16}, "sites": [["Ag", "4a", 0, 0, 0], ["Ag", "8f", 0.2369, 0.447, 0.0955], ["P", "4e", 0, 0.5084, 0.25], ["O", "8f", 0.084, 0.3278, 0.389], ["O", "8f", 0.1124, 0.312, 0.7224]], "relaxed_in": "r²SCAN", "starting_structure": "a guess, made by putting other elements into another crystal's structure, and relaxing or resizing it with learned potentials"}, "ground_state": {"method": "r²SCAN", "program": "dft", "energy_above_hull_meV_per_atom": 0, "magnetic_order": "none"}, "notes_on_the_results": {"notes": ["The least direct gap is only 1.32 eV in r²SCAN, whose gaps are usually too narrow, so the electronic permittivity and the figures that follow from it may be too large. In our tests r²SCAN's ε∞ was 7% above measurement in GaAs, but 29% in Cu₂O, whose band edge has d states.", "Of the 5.03 that the ions add to the mean permittivity, 1.00 comes from the vibration at 154 cm⁻¹ (kinetic energy 56% O, 26% Ag and 18% P), 0.85 from that at 49 cm⁻¹ (89% Ag) and 0.53 from that at 205 cm⁻¹ (56% O, 27% Ag and 16% P). The lowest vibration that adds 0.1 or more is at 40 cm⁻¹ (97% Ag), and adds 0.23. The polar vibrations' mean frequency, weighted by what each adds and taken over inverse squares, is 82 cm⁻¹.", "The lowest optical vibration's kinetic energy is 97% Ag, and the highest one's 57% O and 43% P.", "The structure's symmetry forbids piezoelectricity."]}, "run_times": {"this_property": ["r²SCAN DFPT Γ-point phonons, permittivity and Born charges with their ground state (16 atoms, 120 k-points, further k-points of its own for the field's response): 2.4 min on 16 vCPUs (AMD EPYC)."]}}